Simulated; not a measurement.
{"formula": "Mn2Au3Al3", "space_group": "P6_3/mcm", "property": "plasma frequency and Fermi velocity", "method": {"name": "r²SCAN", "program": "The DFT code and BoltzTraP2 26.3.1", "known_error": "In our tests on 28 metals, its plasma frequencies missed the measured ones by 13% in the median and were mostly too high, most of all in the magnets Fe and FeSn, at 1.7 and 2.6 times the measured."}, "notes": ["BoltzTraP2 interpolated the bands from 171 irreducible k-points. The sums over the Fermi surface are at 300 K, without spin–orbit coupling. The plasma frequency is Drude's, unscreened. All electrons are taken to have one mean free path λ, which isn't calculated. Correlations that make electrons heavier are left out.", "These are the figures of the magnetic order that is given, and can change much with that order.", "The remaining notes are on the crystal's structure and ground state.", "r²SCAN can give a metal moments that are too large, or that the real one lacks, and can choose the wrong order."], "values": {"plasma_frequency_eV": 4.4, "rms_fermi_velocity_1e5_m_per_s": 6.87, "resistivity_times_mean_free_path_1e-16_ohm_m2": 19.4, "lowest_plasma_frequency_eV": 3.68, "highest_plasma_frequency_eV": 5.58, "resistivity_times_mean_free_path_along_best_axis_1e-16_ohm_m2": 12.3, "resistivity_times_mean_free_path_along_worst_axis_1e-16_ohm_m2": 27.4, "spin_polarisation_of_current_percent": 24}, "structure": {"cell": {"a": 7.6, "c": 5.509}, "sites": [["Mn", "4d", "1/3", "2/3", 0], ["Au", "6g", 0.3599, 0, 0.25], ["Al", "6g", 0.707, 0, 0.25]], "relaxed_in": "r²SCAN", "starting_structure": "a calculated one from the Alexandria database"}, "ground_state": {"method": "r²SCAN", "program": "dft", "energy_above_hull_meV_per_atom": 64, "magnetic_order": "ferromagnetic"}, "notes_on_the_results": {"notes": ["The plasma frequency is 3.68 eV in the ab plane and 5.58 along c, with a root mean square of 4.40.", "The resistivity times λ is 27.4 × 10⁻¹⁶ Ω m² in the ab plane and 12.3 along c, with a harmonic mean of 19.4.", "The mean plasma frequency is 3.46 eV for the majority spin and 2.72 eV for the minority spin, which add in squares. In these sums the two spins have 0.11 and 0.16 states per eV and atom, with root-mean-square velocities of 8.63 and 5.45 × 10⁵ m/s. With one relaxation time, the current's spin polarisation is 24%, in favour of the majority spin."]}, "run_times": {"this_property": ["r²SCAN single point with band energies, 5 runs (16 atoms, 432 k-points, spin-polarised): from 33 s (bands at 35 k-points) to 70 s (bands at 320 k-points) on 16 vCPUs (Intel Xeon), summing to 4.2 min.", "BoltzTraP2, band interpolation and Boltzmann transport, 3 runs (16 atoms): from 12 s (15 bands, 35 irreducible k-points) to 14 s (15 bands, 171 irreducible k-points) on 4 vCPUs (Intel Xeon), summing to 40 s.", "Together these used 69 vCPU-minutes."]}}